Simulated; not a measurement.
{"formula": "RbNaMg2As2", "space_group": "P4mm", "property": "spin–orbit splittings at the band edges", "method": {"name": "r²SCAN with spin–orbit coupling", "program": "dft", "known_error": "In our tests on 11 semiconductors with no atom heavier than tellurium, r²SCAN's split-off energies were typically 5% under the measured ones (in Carrier and Wei, arXiv:cond-mat/0403409), while its gaps are usually too narrow, and its spin splittings have had only one test against measurement (Sakano et al., arXiv:1205.3005)."}, "notes": ["The bands, and so the gap, were made self-consistent with spin–orbit coupling, with no atom moved.", "The remaining notes are on the crystal's structure and ground state.", "The gap in r²SCAN+rVV10 is typically 20 to 30% too narrow, by our tests."], "values": {"r²SCAN_gap_without_the_coupling_eV": 1.36, "r²SCAN_gap_with_the_coupling_eV": 1.28, "valence_top_at": "Z", "conduction_bottom_at": "Γ", "valence_spin_splitting_meV": 0, "valence_spin_splitting_coefficient_α_eV_Å": "under 0.05", "conduction_spin_splitting_meV": 0, "conduction_spin_splitting_coefficient_α_eV_Å": 0.09}, "structure": {"cell": {"a": 4.47, "c": 7.922}, "sites": [["Rb", "1a", 0, 0, 0], ["Na", "1b", 0.5, 0.5, 0.3125], ["Mg", "2c", 0.5, 0, 0.6262], ["As", "1a", 0, 0, 0.4315], ["As", "1b", 0.5, 0.5, 0.8108]], "relaxed_in": "r²SCAN+rVV10", "starting_structure": "a calculated one from the Open Quantum Materials Database"}, "ground_state": {"method": "r²SCAN+rVV10", "program": "dft", "energy_above_hull_meV_per_atom": 32, "magnetic_order": "none"}, "notes_on_the_results": {"notes": ["Without the coupling, neither edge is a threefold level that lies clear of the other bands, so no split-off energy is given.", "Spins at the valence edge: the band's two branches lie within 1 meV of each other. Near Z they have no splitting that is linear in k, or one with a coefficient under 0.05 eV Å.", "Spins at the conduction edge: the band's two branches lie within 1 meV of each other. Near Γ they part by 2αk, with a linear coefficient α of 0.09 eV Å across [0 0 1] and next to nothing along it. The spins circle round the point at right angles to k, in Rashba's pattern. Their component along any one axis makes up at most 50% of their squared length, with each direction of k weighted by its splitting squared. Rashba's pattern makes up 100% of the spins' squared length, with the same weights."]}, "run_times": {"this_property": ["r²SCAN single point, 2 runs (6 atoms): 8 s (75 k-points) and 8 s (294 k-points) on 4 vCPUs (Intel Xeon).", "r²SCAN single point with band energies, 2 runs (6 atoms, 75 k-points): 7 s (bands at 11 k-points) and 13 s (bands at 64 k-points) on 4 vCPUs (Intel Xeon).", "r²SCAN+SOC single point with band energies (6 atoms, 75 k-points, with a search for the band edges over many further k-points): 26 s on 16 vCPUs (Intel Xeon).", "Together these used 9.3 vCPU-minutes."]}}